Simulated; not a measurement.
{"formula": "C9H12N6OS", "space_group": "P-1", "property": "orbital make-up of the electronic states", "method": {"name": "r²SCAN+rVV10, with Löwdin's projections of the states", "program": "our DFT code", "known_error": "In our tests on 61 crystals, our DFT code and VASP agreed within 0.05 eV on a centre and 1 point on a share nine times in ten, but another choice of orbitals often changes a share by 10 to 60% of itself, and typically moves a centre by 0.1 eV, or by 0.3 for an early metal's d and 0.7 for a metal's p."}, "notes": ["Our DFT code projects the states on free atoms' orbitals, made orthogonal by Löwdin's method, and our own script averages over energy, so counts and shares are approximate.", "A shell's centre is the mean energy of the middle 80% of its filled states, over all its element's atoms, and its marks are the means around their 10% and 90% points. Its count includes its share of the bonds, so a formally empty shell has one too.", "Energies are from the valence-band top, and states are counted down to −12 eV. A shell may have gaps between its marks, so its centre is a mean and needn't be a level. Weight in a distant band can pull a mark far out, and the centre too.", "The shares of the highest filled and the lowest empty state are means over any states that are degenerate with them. Those within 0.3 eV can differ, since a flatter band nearby can outweigh that state.", "The rest of the states lies in shells that aren't named, such as most elements' outer s, or in no orbital, as between the atoms.", "The remaining notes are on the crystal's structure and ground state.", "In a crystal of molecules, the gap in r²SCAN+rVV10 was typically 35 to 45% narrower than by G₀W₀ in our tests."], "caution": "Some of these results are doubtful; see the notes after them.", "structure": {"cell": {"a": 7.56, "b": 7.814, "c": 9.572, "alpha": 74.82, "beta": 84.62, "gamma": 89.64}, "sites": [["C", "2i", 0.0836, 0.3957, 0.3244], ["C", "2i", 0.1211, 0.3494, 0.7508], ["C", "2i", 0.1449, 0.6459, 0.8225], ["C", "2i", 0.1684, 0.6466, 0.3652], ["C", "2i", 0.1937, 0.196, 0.9721], ["C", "2i", 0.2433, 0.3752, 0.3875], ["C", "2i", 0.2438, 0.4916, 0.7812], ["C", "2i", 0.2685, 0.7918, 0.835], ["C", "2i", 0.3405, 0.2131, 0.4286], ["H", "2i", 0.0288, 0.1636, 0.2885], ["H", "2i", 0.0661, 0.5936, 0.9276], ["H", "2i", 0.1108, 0.9593, 0.1082], ["H", "2i", 0.1631, 0.7836, 0.3692], ["H", "2i", 0.1919, 0.2936, 0.6682], ["H", "2i", 0.1912, 0.9026, 0.8556], ["H", "2i", 0.2746, 0.0732, 0.1722], ["H", "2i", 0.3387, 0.5433, 0.6866], ["H", "2i", 0.3556, 0.8399, 0.7347], ["H", "2i", 0.3483, 0.7439, 0.9259], ["H", "2i", 0.4473, 0.8949, 0.4589], ["H", "2i", 0.487, 0.6733, 0.4658], ["O", "2i", 0.2975, 0.0781, 0.3895], ["N", "2i", 0.0272, 0.719, 0.7099], ["N", "2i", 0.0385, 0.5687, 0.3094], ["N", "2i", 0.0749, 0.2093, 0.8812], ["N", "2i", 0.2009, 0.0627, 0.0916], ["N", "2i", 0.2916, 0.5345, 0.4127], ["N", "2i", 0.4743, 0.2135, 0.5109], ["S", "2i", 0.3621, 0.3645, 0.9294]], "relaxed_in": "r²SCAN+rVV10", "starting_structure": "a measured one from the Crystallography Open Database"}, "values": {"filled_shells": {"C 2p": {"electrons_per_atom": 2.5, "centre_eV": -6.06, "lower_mark_eV": -9.9, "upper_mark_eV": -2.4}, "H 1s": {"electrons_per_atom": 0.6, "centre_eV": -6.81, "lower_mark_eV": -10.6, "upper_mark_eV": -3.5}, "O 2p": {"electrons_per_atom": 4.7, "centre_eV": -3.51, "lower_mark_eV": -7.2, "upper_mark_eV": -1.5}, "N 2p": {"electrons_per_atom": 3.7, "centre_eV": -5.29, "lower_mark_eV": -10.0, "upper_mark_eV": -1.3}, "S 3p": {"electrons_per_atom": 4.0, "centre_eV": -3.24, "lower_mark_eV": -7.4, "upper_mark_eV": -0.9}}, "shares_within_0.3_eV_of_the_valence_band_top_percent": {"C 2p": 52, "N 2p": 38, "O 2p": 4, "H 1s": 3, "S 3p": 1, "the rest": 3}, "shares_within_0.3_eV_of_the_conduction_band_bottom_percent": {"C 2p": 53, "N 2p": 25, "O 2p": 11, "H 1s": 2, "S 3p": 1, "the rest": 9}, "shares_of_the_highest_filled_state_percent": {"C 2p": 55, "N 2p": 37, "O 2p": 3, "H 1s": 2, "the rest": 2}, "shares_of_the_lowest_empty_state_percent": {"C 2p": 54, "N 2p": 23, "O 2p": 12, "H 1s": 2, "the rest": 9}}, "ground_state": {"method": "r²SCAN+rVV10", "program": "our DFT code", "energy_above_hull_meV_per_atom": 146, "magnetic_order": "none"}, "notes_on_the_results": {"notes": ["What a shell has below the lowest energy that is counted, as in the 2s bands of N, O and F, is left out, so its count can be short. That limit may run through a band here, so the marks and centres of H 1s and N 2p may depend on it."]}, "run_times": {"this_property": ["Our DFT code, r²SCAN+rVV10 single point with density of states (58 atoms, 48 k-points, 384-point k-mesh for the density of states): 2.8 min on 16 vCPUs (Intel Xeon)."]}}